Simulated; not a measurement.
{"material": "amorphous As₂₁Ge₁₈Se₆₁", "family": "selector and phase-change alloys", "design": {"base": "Se", "second": "As", "second_percent": 21, "third": "Ge", "third_percent": 18, "fourth": null, "fourth_percent": 0}, "nominal_atomic_percent": {"As": 21.0, "Ge": 18.0, "Se": 61.0}, "method": "One cell of this glass, which learned potentials quenched from the melt and DFT then relaxed. One cell's values scatter about the glass's. The melts were cooled under a load, which was chosen to bring six trial glasses near their measured densities. So fast a quench leaves more disorder than a real glass has, and the composition may really crystallise or unmix. VASP then calculated the cells in r²SCAN+rVV10 at one k-point, without spin. A cell counts as relaxed if no force is over 0.15 eV/Å. A learned potential proposes how the ions follow a strain or a field, and directions in which it slides are pinned. That can leave one cell's modulus a fifth too high. The moduli are Voigt's averages, an upper bound. Neighbours are counted within 0.4 Å of the sum of their covalent radii but not across four-membered rings, and their means are over the atoms. The mean bond length averages each kind of bond's median. The formation energy is from the elements' crystals and molecules, whose runs had their own cutoff and k-meshes, with no correction. The electrons' responses are plain r²SCAN's. The spectrum is of independent electrons on a finer mesh, with the empty bands raised by HSE06's shift. Tauc's line is fitted where α is 100,000 to 400,000 per cm. The index is at 1550 nm, from that spectrum alone. The index leaves out the defects' absorption, below the Tauc gap or under 0.25 eV in r²SCAN. A nearly gapless cell's index can be a fifth from the others'.", "check_against_measurements": {"summary": "Against measurements on chalcogenide films and glasses, this method's mean error, and its root-mean-square error in a change, were: density 3% low and 4% (32 cases, and 1 with no value); Young's modulus 14% low and 20% (32 cases); index 7% high and 11% (18 cases); dielectric constant κ 4% high and 24% (8 cases, and 2 with no value); Tauc gap 22% low and 29% (27 cases). Over amorphous materials of all sorts, they were 1% high and 2% for 50 bond lengths, and 1% high and 13% for 53 coordination numbers. Between like materials the Tauc gap did no better than predicting no change. There were too few cases to judge dielectric constant κ. No formation energy or thermal conductivity was compared.", "properties": {"density": {"bar": "met", "least_change_taken_as_resolved": "10%"}, "Young's modulus": {"bar": "missed, with an error in a change of 20%, against a bar of 13% and 44% for predicting no change", "least_change_taken_as_resolved": "22%"}, "refractive index": {"bar": "missed, with an error in a change of 11%, against a bar of 3.5% and 22% for predicting no change", "least_change_taken_as_resolved": "13%"}, "mean bond length": {"bar": "missed, with an error in a change of 2.7% among films, against a bar of 2% and 22% for predicting no change", "least_change_taken_as_resolved": "4%"}, "mean coordination number": {"bar": "missed, with an error in a change of 13% (15% among films), against a bar of 10% and 69% for predicting no change", "least_change_taken_as_resolved": "17%"}}, "failed": {"Tauc gap, between like materials": "an error in a change of 29%, against a bar of 9% and 24% for predicting no change"}}, "atoms_in_the_cell": {"As": 22, "Ge": 18, "Se": 62}, "density_g_per_cm3": 4.237, "youngs_modulus_gpa": 16.273, "mean_coordination": 2.588, "mean_bond_length_angstrom": 2.403, "formation_energy_ev_per_atom": -0.126, "refractive_index": 2.643, "tauc_gap_ev": 1.613, "bulk_modulus_gpa": 13.215, "shear_modulus_gpa": 6.284, "hse06_gap_between_levels_at_gamma_ev": 1.025, "failures": ["It gave no response to a field. The electrons didn't reach self-consistency."], "structure_from_the_learned_potential": {"cubic_cell_side_angstrom": 14.508, "positions_angstrom": {"As": [[0.484, 10.475, 0.319], [9.005, 7.184, 5.322], [5.727, 2.899, 3.707], [6.541, 8.201, 2.86], [12.758, 3.991, 2.121], [5.046, 5.299, 3.986], [12.984, 1.721, 13.841], [7.18, 1.15, 13.202], [5.695, 3.142, 12.735], [7.765, 11.932, 11.361], [12.583, 11.639, 7.02], [9.955, 6.34, 10.103], [5.173, 2.662, 6.152], [7.38, 4.074, 11.085], [4.65, 14.35, 1.269], [4.573, 12.327, 10.522], [10.057, 8.258, 8.407], [2.833, 2.361, 14.081], [9.237, 3.497, 2.282], [12.958, 3.43, 6.062], [13.137, 9.973, 1.863], [0.734, 9.071, 7.167]], "Ge": [[10.656, 1.143, 14.431], [0.14, 4.442, 12.732], [11.244, 11.81, 14.202], [11.28, 4.68, 7.465], [4.917, 11.832, 5.234], [6.453, 6.441, 0.19], [2.568, 9.062, 9.721], [9.704, 13.542, 6.095], [5.257, 6.98, 11.245], [3.088, 14.424, 5.304], [1.54, 11.474, 3.69], [10.026, 9.523, 11.912], [0.758, 4.809, 3.925], [8.822, 1.902, 8.371], [8.171, 10.812, 4.181], [0.79, 0.934, 11.576], [12.34, 0.569, 7.991], [1.764, 7.806, 12.952]], "Se": [[12.178, 12.188, 1.812], [10.461, 1.359, 2.29], [13.877, 6.103, 2.489], [11.183, 6.969, 6.513], [6.666, 12.709, 9.391], [7.926, 7.758, 7.409], [4.788, 5.017, 6.364], [9.941, 9.235, 4.41], [7.001, 1.984, 9.911], [14.366, 6.7, 12.088], [11.644, 0.346, 5.728], [13.407, 13.111, 8.767], [7.198, 7.255, 12.608], [10.183, 11.71, 7.542], [3.374, 10.202, 4.517], [6.921, 10.523, 2.214], [5.706, 11.869, 12.612], [0.141, 5.152, 6.215], [1.801, 12.102, 1.444], [3.534, 6.234, 12.715], [1.674, 0.306, 13.675], [9.094, 2.613, 13.406], [0.978, 13.478, 4.875], [14.403, 2.649, 3.361], [4.262, 13.288, 7.009], [5.707, 5.211, 9.757], [9.876, 13.617, 13.529], [1.347, 7.308, 8.71], [10.932, 4.67, 3.568], [10.639, 1.077, 9.596], [3.187, 1.677, 1.876], [12.036, 5.243, 9.613], [13.131, 9.641, 8.27], [10.966, 7.385, 12.023], [4.829, 7.839, 1.214], [1.313, 3.218, 11.054], [2.81, 2.176, 5.766], [13.018, 0.403, 11.826], [9.607, 10.075, 14.183], [8.149, 9.615, 10.474], [6.764, 10.664, 6.105], [8.244, 6.941, 1.679], [8.95, 4.149, 7.555], [4.005, 0.168, 10.453], [2.178, 10.758, 8.156], [14.233, 9.975, 3.98], [5.993, 4.134, 0.409], [7.998, 3.389, 4.339], [12.929, 11.178, 12.613], [1.288, 4.117, 0.266], [1.813, 9.873, 11.808], [4.994, 13.912, 3.766], [2.827, 5.656, 3.1], [1.772, 14.252, 9.779], [9.055, 12.972, 3.877], [1.529, 8.366, 0.74], [6.835, 0.791, 1.116], [11.311, 11.228, 10.906], [7.884, 0.38, 6.791], [4.927, 8.843, 9.803], [12.36, 3.87, 12.993], [14.002, 2.233, 7.87]]}}, "structure_relaxed_by_dft": {"cubic_cell_side_angstrom": 14.545, "positions_angstrom": {"As": [[0.738, 10.403, 0.269], [9.197, 7.208, 5.354], [5.606, 2.938, 3.794], [6.499, 8.283, 2.965], [12.692, 4.246, 2.137], [4.878, 5.329, 4.181], [12.901, 1.833, 13.863], [7.126, 1.246, 13.34], [5.637, 3.228, 12.762], [7.904, 11.879, 11.262], [12.579, 11.767, 7.071], [10.061, 6.317, 10.161], [4.914, 2.544, 6.186], [7.362, 4.108, 11.106], [4.462, 0.371, 1.064], [4.632, 12.309, 10.638], [10.173, 8.278, 8.485], [2.68, 2.721, 14.123], [9.14, 3.527, 2.32], [13.064, 3.326, 6.185], [13.334, 9.979, 1.733], [0.853, 9.468, 6.979]], "Ge": [[10.586, 1.196, 14.442], [0.007, 4.535, 12.551], [11.282, 11.875, 14.275], [11.321, 4.646, 7.447], [5.154, 11.75, 5.153], [6.355, 6.598, 0.196], [2.612, 9.216, 9.633], [9.707, 13.594, 6.19], [5.273, 7.095, 11.237], [3.277, 14.172, 5.0], [1.864, 11.085, 3.735], [10.13, 9.41, 12.006], [0.717, 4.851, 4.032], [8.813, 1.9, 8.427], [8.281, 10.797, 4.372], [0.752, 0.937, 11.725], [12.308, 0.564, 8.186], [1.701, 7.723, 12.754]], "Se": [[12.342, 12.206, 1.814], [10.414, 1.402, 2.263], [13.697, 6.287, 2.942], [11.345, 6.941, 6.533], [6.67, 12.745, 9.416], [8.096, 7.668, 7.452], [4.367, 4.868, 6.48], [10.128, 9.294, 4.477], [6.937, 2.047, 9.899], [14.536, 6.663, 11.505], [11.66, 0.381, 5.901], [13.404, 13.142, 8.915], [7.131, 7.471, 12.685], [10.196, 11.76, 7.647], [3.532, 9.854, 4.868], [7.017, 10.568, 2.377], [5.956, 11.726, 12.624], [0.288, 4.966, 6.383], [2.412, 11.557, 1.471], [3.592, 6.268, 12.709], [1.524, 0.607, 13.91], [9.086, 2.684, 13.382], [1.152, 13.101, 4.797], [14.337, 2.796, 3.225], [4.435, 13.359, 6.882], [5.828, 5.372, 9.722], [9.864, 13.646, 13.596], [1.456, 7.577, 8.366], [10.839, 4.665, 3.644], [10.566, 1.058, 9.742], [3.147, 2.22, 1.867], [12.13, 5.214, 9.592], [13.241, 9.72, 8.136], [10.978, 7.24, 12.207], [4.758, 7.958, 1.323], [1.247, 3.174, 11.039], [2.696, 1.879, 5.42], [13.003, 0.37, 11.941], [9.632, 10.114, 14.219], [8.327, 9.476, 10.431], [6.941, 10.579, 6.291], [8.15, 6.986, 1.708], [8.979, 4.163, 7.64], [4.011, 0.085, 10.793], [2.222, 11.045, 8.226], [14.388, 9.786, 3.853], [6.018, 4.271, 0.373], [7.896, 3.489, 4.376], [12.987, 11.228, 12.715], [1.04, 4.474, 0.126], [1.816, 9.866, 11.774], [4.822, 13.493, 3.222], [2.706, 5.801, 3.179], [1.816, 14.206, 10.012], [9.16, 12.968, 3.973], [1.198, 8.043, 0.492], [6.782, 1.025, 1.175], [11.462, 11.053, 10.946], [7.869, 0.397, 6.834], [4.963, 8.905, 9.715], [12.264, 3.916, 12.829], [13.966, 2.239, 8.125]]}}, "run_times": ["melt and quench on a learned NEP in LAMMPS, and an anneal on PET-MAD-S 1.6, 6 runs (98 to 102 atoms): 842 to 972 s each on 4 vCPUs (AMD EPYC).", "r²SCAN+rVV10 relaxation in VASP, 6 runs (98 to 102 atoms): 430 to 1,217 s each on 16 vCPUs (AMD EPYC, Intel Xeon).", "r²SCAN response to a field in VASP, 3 runs (98 to 102 atoms): 1,191 to 1,860 s each on 16 vCPUs (AMD EPYC, Intel Xeon).", "r²SCAN+rVV10 force constants in VASP, 3 runs (98 to 102 atoms): 488 to 671 s each on 16 vCPUs (AMD EPYC, Intel Xeon).", "r²SCAN+rVV10 elastic constants in VASP, 6 runs (98 to 102 atoms): 798 to 1,008 s each on 16 vCPUs (AMD EPYC, Intel Xeon).", "HSE06 levels in VASP, 4 runs (98 to 102 atoms): 183 to 239 s each on 16 vCPUs (AMD EPYC, Intel Xeon).", "r²SCAN optical spectrum in VASP, 4 runs (98 to 102 atoms): 387 to 822 s each on 16 vCPUs (AMD EPYC, Intel Xeon).", "r²SCAN response to a field in VASP, with no result: 7,612 s on 16 vCPUs (AMD EPYC)."]}